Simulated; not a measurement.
{"formula": "EuMn7O12", "space_group": "Im-3", "property": "magnetic moments under pressure", "method": {"name": "r²SCAN+U (U = 1.7 eV on Mn), from cells of slightly less and more volume with the shape and atoms relaxed, at 0 K", "program": "dft", "known_error": "In our tests of r²SCAN on three strongly magnetic metals, the net moment's fall with pressure was within 12% of the measured one in two of them, but three times too small in YFe₂, and in 29 crystals whose d ln m/d ln V was 1 or more, another meta-GGA found no magnetic order in half, and typically differed by a factor of two in the rest."}, "notes": ["The remaining notes are on the crystal's structure and ground state.", "r²SCAN puts Eu's filled 4f levels too high, which narrows the gap of a compound of divalent Eu or closes it, and its volume can be 5% too small. It also binds trivalent Eu too weakly, by about 0.6 eV for each Eu atom beyond its usual error, in our test against measurement.", "r²SCAN+U can choose the wrong magnetic order, or give one to a crystal that really has none."], "caution": "The crystal's structure or ground state is in some doubt; see the notes after the results.", "structure": {"cell": {"a": 7.443}, "sites": [["Eu", "2a", 0, 0, 0], ["Mn", "6b", 0, 0.5, 0.5], ["Mn", "8c", 0.25, 0.25, 0.25], ["O", "24g", 0, 0.1767, 0.3087]], "relaxed_in": "r²SCAN+U (U = 1.7 eV on Mn)", "starting_structure": "a calculated one from the Open Quantum Materials Database"}, "values": {"log_moment_slope_with_log_volume": null, "hydrostatic_bulk_modulus_GPa": null}, "ground_state": {"method": "r²SCAN+U", "program": "dft", "energy_above_hull_meV_per_atom": 6, "magnetic_order": "ferromagnetic", "kind_of_order_is_decided_in_this_method": false}, "notes_on_the_results": {"notes": ["Under pressure the cell's shape doesn't follow smoothly, so the numbers that follow may be far off, and don't count as results. With 2% less and more volume (steps of 0.02 in ln V), and the shape and atoms relaxed, in the same magnetic order, the pressure changes by +4.15 and −3.75 GPa, which is a bulk modulus of 197 GPa. The integral of the spin density's size, which is 1.80 μB per atom, changes by −0.52% when squeezed and by +0.56% when stretched, so d ln m/d ln V is 0.27. The net moment doesn't change.", "The remaining notes are on the crystal's structure and ground state.", "Its Eu has a moment of about 6 μB, which marks it as trivalent, or nearly so. The real trivalent ion has no moment in its ground state, since its orbital moment, which is left out here, cancels its spin. r²SCAN+U also puts its one empty majority-spin 4f level at or just above the Fermi level, which closes any real gap or makes it far too narrow.", "The magnetic order is undecided, since the states that were compared may fill their orbitals differently.", "The crystal comes out as a metal with its U, which suits insulators: a U favours moments, and an order of charges or orbitals that would open a gap can be missed."]}, "run_times": {"this_property": ["r²SCAN+U relaxation in a fixed cell, 8 runs (20 atoms, 500 k-points, spin-polarised, 3 steps): 41 to 62 s each on 16 vCPUs (AMD EPYC), summing to 7.3 min."]}}